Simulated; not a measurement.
{"formula": "RbTiSnCl6", "space_group": "C2", "property": "relaxed structure and formation energy", "method": {"name": "r²SCAN+U+rVV10 (U = 1.4 eV on Ti)", "program": "dft", "known_error": "On oxides and halides with a U in our tests, it missed measured formation enthalpies by 0.03 eV per atom and volumes by 2% on average. Its competing phases and elements may have used any of our builds. Put on one zero, their energies agreed within 0.13 meV per atom in nine of ten, but about one magnetic run in fifty ended in another state."}, "notes": ["A learned potential took the relaxation's first steps, and DFT finished it. No distortion of lower symmetry was looked for, except any that an order of spins or orbitals brings, so the crystal may be unstable against one.", "The values with spin–orbit coupling rest on a further run, with no atom moved and the spins started along c. All the others leave it out.", "The hull is built from a list of measured and predicted phases of these elements, in the same method. Most of those were relaxed by a learned potential and then loosely by DFT, which in a few left the potential's cell as it was.", "The energies of the metals with a U, and of O₂, F₂ and Cl₂, each have a shift that is fitted to measured formation enthalpies.", "A label such as Cl1 counts that element's sites, in the structure's order.", "The formation energy is relative to bcc Rb, Ti's fitted energy, grey Sn and Cl₂'s fitted energy.", "Our list of phases has no other structure of this formula, so none was compared.", "In our tests on five chlorides and bromides, the gap in r²SCAN with a U was up to 1.5 eV too narrow.", "r²SCAN+U+rVV10 can choose the wrong magnetic order, or give one to a crystal that really has none.", "A U can give moments to a compound with one d electron that really has none, as it does the metal SrVO₃, and VO₂, whose ions really pair.", "With a U, an order of the d orbitals can distort a crystal far more than it really does."], "caution": "Some of these results are doubtful; see the notes after them.", "structure": {"cell": {"a": 7.476, "b": 11.04, "c": 6.639, "beta": 92.71}, "sites": [["Rb", "2a", 0, 0, 0], ["Ti", "2b", 0, 0.3364, 0.5], ["Sn", "2b", 0, 0.6895, 0.5], ["Cl", "4c", 0.1457, 0.5022, 0.7008], ["Cl", "4c", 0.1793, 0.1888, 0.703], ["Cl", "4c", 0.2228, 0.3307, 0.2539]], "relaxed_in": "r²SCAN+U+rVV10 (U = 1.4 eV on Ti)", "before_relaxation": {"source": "a calculated one from the Alexandria database", "space_group": "P312", "cell": {"a": 7.021, "c": 7.065}, "sites": [["Rb", "1a", 0, 0, 0], ["Ti", "1d", "1/3", "2/3", 0.5], ["Sn", "1f", "2/3", "1/3", 0.5], ["Cl", "6l", 0.0422, 0.3903, 0.299]]}}, "values": {"formation_energy_eV_per_atom": -1.714, "energy_above_hull_meV_per_atom": 49, "band_gap_eV": 1.77, "gap_is_direct": false, "least_direct_gap_eV": 1.82, "density_g_per_cm3": 2.82, "volume_Å3_per_atom": 30.41, "magnetic_order": "ferromagnetic", "kind_of_order_is_decided_in_this_method": false, "net_moment_μB_per_formula_unit": 1.0, "formation_energy_with_spin_orbit_eV_per_atom": -1.71, "band_gap_with_spin_orbit_eV": 1.77, "dimensions_of_bonding": 3, "is_polar": true, "nearest_neighbours_Å": {"Ti–Cl": 2.39, "Sn–Cl": 2.66, "Rb–Cl": 3.21}, "neighbours": {"Rb": "6 Cl (2 at 3.21, 2 at 3.24 and 2 at 3.31 Å) [RbCl₆ octahedron, angles 76 to 111°]", "Ti": "6 Cl (2 at 2.39, 2 at 2.47 and 2 at 2.49 Å) [TiCl₆ octahedron, angles 85 to 97°]", "Sn": "6 Cl (2 at 2.66, 2 at 2.81 and 2 at 3.01 Å)", "Cl1": "1 Ti at 2.49 Å, 1 Sn at 2.66 Å (Ti–Cl–Sn 98°) and 1 Rb at 3.24 Å", "Cl2": "1 Ti at 2.47 Å, 1 Sn at 2.81 Å (Ti–Cl–Sn 101°) and 1 Rb at 3.21 Å", "Cl3": "1 Ti at 2.39 Å, 1 Sn at 3.01 Å and 1 Rb at 3.31 Å"}, "shortest_distances_of_other_pairs_Å": {"Ti–Sn": 3.9}, "lowest_mixture_of_other_formulas": [{"formula": "RbTi2Cl7", "space_group": "P2_1/m", "share_of_atoms": 0.556, "formation_energy_eV_per_atom": -2.006, "structure_is_by_analogy": true}, {"formula": "RbSn2Cl5", "space_group": "I4/mcm", "share_of_atoms": 0.444, "formation_energy_eV_per_atom": -1.46, "structure_is_by_analogy": true}], "energy_above_that_mixture_meV_per_atom": 49}, "notes_on_the_results": {"notes": ["The lowest orders that were compared lie within 1 meV per magnetic atom of each other, so in this method the crystal would order only below about 10 K, if at all, unless other pairs of spins couple more strongly.", "The crystal's relaxation moved far from the starting structure.", "The crystal's relaxation began in space group P312 with 9 atoms in the primitive cell, and didn't keep that symmetry.", "Through its 6 Cl, Ti shares edges with 3 Sn. Through its 6 Cl, Sn shares edges with 3 Ti. That count leaves out Rb.", "The magnetic order is undecided, since the lowest states are too close to rank with confidence.", "Occupations of the d shells' natural orbitals, out of 1 for each spin, with U = 1.4 eV on Ti: Ti, majority 0.99, 0.28, 0.20, 0.12, 0.11 and minority 0.24, 0.20, 0.10, 0.09, 0.06.", "The electrons with a U may settle in several states, and this is the lowest that a search found in this cell. The orbitals with a U have less symmetry than the starting structure, and the atoms were free to follow.", "The band gap is indirect, from the zone-boundary point k = (0, 1, 0) to a point near k = (0.5, 0, −0.09). Both edges of the gap belong to the majority spin. The least direct gap within one spin lies at a point near k = (0.67, 0, 0). Here k is in the reciprocal axes of the conventional cell."]}, "run_times": {"relaxation_and_ground_state": ["The learned potential PET-MAD, first guess at the structure, which DFT may not use (9 atoms): 17 s on 4 vCPUs (AMD EPYC).", "r²SCAN+U+rVV10 single point (9 atoms, 4×4×4 k-mesh, spin-polarised): 71 s on 4 vCPUs (Intel Xeon).", "r²SCAN+U+rVV10 search for the lowest filling of the orbitals, 3 runs (9 atoms, 12 k-points, spin-polarised, light settings): 21 s to 2.9 min each on 4 vCPUs, summing to 4.3 min.", "r²SCAN+U+rVV10 single point, 18 runs: from 7 s (9 atoms, 3×3×3 k-mesh, light settings) to 61 s (9 atoms, 4×4×4 k-mesh, spin-polarised) on 4 vCPUs, summing to 6.8 min.", "r²SCAN+U+rVV10 single point, 8 runs (spin-polarised): from 6 s (18 atoms, 12 k-points, light settings) to 24 s (18 atoms, 32 k-points, light settings) on 16 vCPUs, summing to 2.0 min.", "r²SCAN+U+rVV10 relaxation, 3 runs (9 atoms, spin-polarised): from 6 s (36 k-points, 2 steps) to 43 s (32 k-points, 8 steps) on 16 vCPUs, summing to 63 s.", "r²SCAN+U+rVV10 single point with band energies, 2 runs (9 atoms, 192 k-points, spin-polarised): 16 s (bands at 80 k-points) and 23 s (bands at 34 k-points) on 16 vCPUs.", "r²SCAN+U+rVV10 single point with band energies (9 atoms, 3×3×3 k-mesh, bands at 19 k-points, spin-polarised): 26 s on 4 vCPUs (Intel Xeon).", "r²SCAN+U+rVV10+SOC single point with band energies (9 atoms, 3×3×3 k-mesh, bands at 19 k-points): 10 s on 16 vCPUs (AMD EPYC).", "Together these used 1.9 vCPU-hours."]}}